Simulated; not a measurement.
{"formula": "Ti2Nb3Ge3", "space_group": "Cmcm", "property": "plasma frequency and Fermi velocity", "method": {"name": "r²SCAN", "program": "The DFT code and BoltzTraP2 26.3.1", "known_error": "In our tests on 28 metals, its plasma frequencies missed the measured ones by 13% in the median and were mostly too high, most of all in the magnets Fe and FeSn, at 1.7 and 2.6 times the measured."}, "notes": ["BoltzTraP2 interpolated the bands from 946 irreducible k-points. The sums over the Fermi surface are at 300 K, without spin–orbit coupling. The plasma frequency is Drude's, unscreened. All electrons are taken to have one mean free path λ, which isn't calculated. Correlations that make electrons heavier are left out."], "structure": {"cell": {"a": 13.503, "b": 7.453, "c": 5.18}, "sites": [["Ti", "8e", 0.1656, 0, 0], ["Nb", "4c", 0, 0.2989, 0.25], ["Nb", "8g", 0.1243, 0.6267, 0.25], ["Ge", "4c", 0, 0.9048, 0.25], ["Ge", "8g", 0.1994, 0.3019, 0.25]], "relaxed_in": "r²SCAN", "starting_structure": "a calculated one from the Alexandria database"}, "values": {"plasma_frequency_eV": 2.64, "rms_fermi_velocity_1e5_m_per_s": 2.31, "resistivity_times_mean_free_path_1e-16_ohm_m2": 18.6, "lowest_plasma_frequency_eV": 1.74, "highest_plasma_frequency_eV": 3.67, "resistivity_times_mean_free_path_along_best_axis_1e-16_ohm_m2": 10.5, "resistivity_times_mean_free_path_along_worst_axis_1e-16_ohm_m2": 34.6}, "ground_state": {"method": "r²SCAN", "program": "dft", "energy_above_hull_meV_per_atom": 49, "magnetic_order": "none"}, "notes_on_the_results": {"notes": ["The plasma frequency is 3.67 eV along c, 2.09 along b and 1.74 along a, with a root mean square of 2.64. On their own k-mesh, these sums have 0.81 states per eV and atom at the Fermi level.", "The resistivity times λ is 10.5 × 10⁻¹⁶ Ω m² along c, 26.8 along b and 34.6 along a, with a harmonic mean of 18.6.", "The remaining notes are on the crystal's structure and ground state.", "The crystal's relaxation began in space group P6_3/mcm with 16 atoms in the primitive cell, and didn't keep that symmetry.", "Another structure of this formula, one from our own calculations in space group Fmm2, lies 40 meV per atom below the crystal."]}, "run_times": {"this_property": ["r²SCAN single point with band energies, 7 runs (16 atoms, 192 k-points): from 14 s (bands at 150 k-points) to 69 s (bands at 320 k-points) on 16 vCPUs, summing to 3.6 min.", "BoltzTraP2, band interpolation and Boltzmann transport, 4 runs (16 atoms): from 3 s (9 bands, 56 irreducible k-points) to 5 s (9 bands, 946 irreducible k-points) on 4 vCPUs (Intel Xeon), summing to 15 s.", "Together these used 58 vCPU-minutes."]}}